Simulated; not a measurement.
{"material": "amorphous Sn₇₅Zn₁₁Ge₉In₅ oxide", "family": "amorphous oxide semiconductors", "design": {"base": "Sn", "second": "Zn", "second_percent": 11, "third": "In", "third_percent": 5, "fourth": "Ge", "fourth_percent": 9}, "nominal_atomic_percent": {"Ge": 3.14, "In": 1.75, "O": 65.1, "Sn": 26.18, "Zn": 3.84}, "method": "One cell of this glass, which learned potentials quenched from the melt and DFT then relaxed. One cell's values scatter about the glass's. Springs kept the hot anions from pairing. So fast a quench leaves more disorder than a real glass has, and the composition may really crystallise or unmix. VASP then calculated the cells in r²SCAN+rVV10 at one k-point, without spin. A cell counts as relaxed if no force is over 0.15 eV/Å. A learned potential proposes how the ions follow a strain or a field, and directions in which it slides are pinned. That can leave one cell's modulus a fifth too high. The moduli are Voigt's averages, an upper bound. Neighbours are counted within 1.32 times the cation's usual distance to its three nearest anions, and their means are over the cations. The mean bond length averages each kind of bond's median. The formation energy is from the elements' crystals and molecules, whose runs had their own cutoff and k-meshes, with no correction. The electrons' responses are plain r²SCAN's. ε∞ is from our DFT code, by perturbation theory on a 3×3×3 mesh, with the cells as VASP had relaxed them. The ions' part of κ is VASP's, with Born charges from a finite field at one k-point. The spectrum is VASP's, of independent electrons on a 3×3×3 mesh, with the empty bands raised by HSE06's shift. Tauc's line is fitted where α is 30,000 to 200,000 per cm, and no gap is given where it ends well below the cells' lowest transitions. The index is at 633 nm, from our DFT code's ε∞, with that spectrum's dispersion.", "check_against_measurements": {"summary": "Against measurements on dense films and bulk glasses of oxides and oxynitrides, this method's mean error, and its root-mean-square error in a change, were: density 1% low and 5% (45 cases); Young's modulus 18% low and 21% (29 cases); index 1% high and 3% (34 cases); dielectric constant κ 3% low and 37% (76 cases); Tauc gap 13% low and 23% (31 cases, and 1 with no value). Over amorphous materials of all sorts, they were 1% high and 2% for 50 bond lengths, and 1% high and 13% for 53 coordination numbers. No formation energy or thermal conductivity was compared. Those cases had ε∞ from VASP's finite field at one k-point, so the index and κ with our DFT code's ε∞ haven't been compared with measurements.", "properties": {"density": {"bar": "met", "least_change_taken_as_resolved": "12%"}, "Young's modulus": {"bar": "missed, with an error in a change of 21% (23% among films), against a bar of 11% and 64% for predicting no change", "least_change_taken_as_resolved": "26%"}, "refractive index": {"bar": "missed, with an error in a change of 4.1% among films, against a bar of 3.5% and 19% for predicting no change", "least_change_taken_as_resolved": "7%"}, "dielectric constant κ": {"bar": "missed, with an error in a change of 37% (45% among films), against a bar of 15% and 90% for predicting no change", "least_change_taken_as_resolved": "57%"}, "mean bond length": {"bar": "missed, with an error in a change of 2.7% among films, against a bar of 2% and 22% for predicting no change", "least_change_taken_as_resolved": "4%"}, "mean coordination number": {"bar": "missed, with an error in a change of 13% (15% among films), against a bar of 10% and 69% for predicting no change", "least_change_taken_as_resolved": "17%"}}}, "atoms_in_the_cell": {"Ge": 3, "In": 2, "O": 65, "Sn": 26, "Zn": 4}, "density_g_per_cm3": 6.13, "youngs_modulus_gpa": 119.204, "mean_coordination": 5.514, "mean_bond_length_angstrom": 2.049, "formation_energy_ev_per_atom": -1.727, "static_dielectric_constant": 13.184, "refractive_index": 2.066, "bulk_modulus_gpa": 97.738, "shear_modulus_gpa": 45.964, "electronic_dielectric_constant": 4.068, "hse06_gap_between_levels_at_gamma_ev": 2.37, "failures": [], "structure_from_the_learned_potential": {"cubic_cell_side_angstrom": 10.952, "positions_angstrom": {"Ge": [[1.906, 8.903, 10.626], [1.567, 9.929, 7.692], [0.817, 1.041, 10.874]], "In": [[4.69, 6.826, 7.372], [10.55, 7.16, 6.159]], "O": [[9.492, 8.415, 0.99], [4.079, 2.856, 3.69], [1.741, 1.122, 4.604], [10.267, 2.767, 3.554], [6.527, 1.176, 7.433], [7.171, 6.266, 9.334], [5.657, 10.057, 0.849], [3.876, 5.323, 0.593], [5.031, 8.332, 3.287], [9.879, 3.757, 9.086], [4.498, 0.867, 5.353], [7.939, 7.989, 3.594], [3.143, 6.182, 3.508], [7.773, 1.287, 4.438], [2.278, 4.953, 8.968], [2.632, 9.192, 3.908], [1.146, 7.397, 0.046], [5.8, 5.059, 7.247], [10.763, 5.694, 2.56], [0.106, 10.574, 2.842], [2.867, 0.227, 1.853], [6.915, 4.216, 0.233], [5.58, 0.215, 3.012], [8.186, 6.225, 1.673], [4.608, 7.086, 9.37], [9.614, 6.297, 9.812], [1.121, 2.803, 7.198], [3.501, 8.86, 0.45], [6.059, 6.864, 5.401], [7.133, 1.299, 10.509], [6.185, 3.163, 5.665], [9.415, 2.441, 6.482], [0.366, 6.105, 7.812], [9.147, 3.469, 1.167], [4.717, 3.872, 9.465], [4.591, 8.707, 6.34], [1.827, 3.889, 2.951], [9.858, 10.818, 5.186], [10.193, 1.557, 10.191], [2.003, 1.902, 9.923], [6.118, 7.245, 0.557], [3.527, 2.879, 1.246], [7.428, 3.454, 8.65], [0.904, 10.263, 0.064], [6.592, 2.527, 2.375], [0.869, 8.982, 6.357], [8.218, 4.602, 4.031], [3.24, 3.82, 6.081], [5.801, 5.218, 2.973], [8.635, 5.29, 6.446], [2.923, 6.585, 6.286], [2.223, 8.834, 8.878], [5.295, 10.153, 8.844], [10.879, 7.926, 4.159], [2.815, 10.766, 6.821], [7.368, 8.996, 9.872], [6.859, 10.125, 6.054], [0.762, 1.872, 1.507], [4.074, 1.769, 7.798], [8.948, 0.433, 8.141], [0.586, 0.184, 8.361], [0.384, 5.219, 5.414], [8.809, 8.019, 6.742], [8.646, 0.383, 1.765], [1.01, 4.421, 0.207]], "Sn": [[7.522, 4.328, 2.155], [6.852, 5.012, 5.444], [0.048, 3.782, 1.898], [5.335, 8.778, 10.278], [8.429, 2.807, 10.351], [2.451, 1.868, 2.802], [6.772, 0.677, 1.432], [3.717, 7.719, 4.726], [2.903, 3.619, 10.439], [8.264, 0.743, 6.307], [1.778, 4.834, 6.929], [5.545, 5.503, 10.393], [2.767, 1.867, 6.231], [9.658, 7.384, 2.633], [0.8, 9.922, 4.522], [9.59, 0.866, 3.396], [4.95, 10.735, 6.988], [8.202, 7.434, 10.8], [0.647, 5.899, 9.829], [10.499, 1.884, 8.115], [8.561, 5.163, 8.396], [3.9, 4.543, 2.495], [4.147, 9.829, 2.298], [5.794, 1.852, 4.175], [7.418, 8.375, 5.451], [5.607, 3.038, 7.764]], "Zn": [[6.383, 7.149, 2.535], [7.358, 10.823, 9.113], [9.815, 3.828, 5.164], [1.316, 5.718, 3.796]]}}, "structure_relaxed_by_dft": {"cubic_cell_side_angstrom": 10.941, "positions_angstrom": {"Ge": [[1.893, 8.869, 10.627], [1.569, 9.912, 7.693], [0.818, 1.025, 10.865]], "In": [[4.67, 6.827, 7.388], [10.534, 7.148, 6.156]], "O": [[9.463, 8.441, 0.98], [4.084, 2.846, 3.692], [1.746, 1.109, 4.592], [10.254, 2.762, 3.551], [6.514, 1.171, 7.438], [7.148, 6.266, 9.31], [5.641, 10.056, 0.843], [3.871, 5.312, 0.603], [5.036, 8.33, 3.287], [9.889, 3.779, 9.072], [4.503, 0.87, 5.356], [7.949, 8.0, 3.58], [3.15, 6.18, 3.508], [7.766, 1.284, 4.435], [2.28, 4.926, 8.954], [2.633, 9.176, 3.912], [1.129, 7.359, 0.048], [5.787, 5.067, 7.225], [10.756, 5.692, 2.552], [0.098, 10.545, 2.835], [2.872, 0.228, 1.837], [6.917, 4.22, 0.226], [5.564, 0.211, 3.018], [8.194, 6.219, 1.655], [4.577, 7.08, 9.381], [9.598, 6.3, 9.804], [1.127, 2.802, 7.187], [3.486, 8.831, 0.473], [6.056, 6.869, 5.362], [7.12, 1.308, 10.503], [6.195, 3.161, 5.659], [9.415, 2.442, 6.474], [0.371, 6.112, 7.81], [9.146, 3.469, 1.161], [4.725, 3.868, 9.455], [4.59, 8.696, 6.345], [1.831, 3.888, 2.957], [9.843, 10.794, 5.188], [10.182, 1.561, 10.183], [2.014, 1.882, 9.914], [6.111, 7.249, 0.565], [3.541, 2.862, 1.243], [7.434, 3.447, 8.63], [0.879, 10.229, 0.067], [6.593, 2.531, 2.371], [0.861, 8.968, 6.359], [8.223, 4.618, 4.021], [3.234, 3.825, 6.04], [5.798, 5.204, 2.982], [8.625, 5.279, 6.434], [2.914, 6.576, 6.283], [2.229, 8.812, 8.877], [5.242, 10.151, 8.848], [10.876, 7.915, 4.154], [2.816, 10.75, 6.812], [7.343, 8.989, 9.843], [6.849, 10.119, 6.043], [0.762, 1.863, 1.511], [4.057, 1.797, 7.796], [8.945, 0.44, 8.138], [0.598, 0.194, 8.358], [0.382, 5.216, 5.409], [8.778, 7.98, 6.743], [8.623, 0.372, 1.769], [1.009, 4.393, 0.205]], "Sn": [[7.527, 4.329, 2.149], [6.841, 5.016, 5.422], [0.053, 3.778, 1.902], [5.311, 8.774, 10.271], [8.427, 2.807, 10.336], [2.454, 1.864, 2.796], [6.751, 0.68, 1.431], [3.731, 7.707, 4.726], [2.913, 3.6, 10.426], [8.255, 0.75, 6.307], [1.779, 4.829, 6.917], [5.535, 5.504, 10.392], [2.77, 1.869, 6.217], [9.664, 7.389, 2.609], [0.803, 9.909, 4.52], [9.583, 0.864, 3.393], [4.942, 10.717, 6.985], [8.187, 7.437, 10.78], [0.636, 5.86, 9.814], [10.497, 1.891, 8.111], [8.548, 5.169, 8.383], [3.894, 4.537, 2.5], [4.138, 9.813, 2.299], [5.795, 1.849, 4.172], [7.416, 8.376, 5.433], [5.605, 3.043, 7.753]], "Zn": [[6.381, 7.14, 2.539], [7.351, 10.816, 9.114], [9.813, 3.836, 5.161], [1.315, 5.733, 3.795]]}}, "run_times": ["r²SCAN response to a field in our DFT code, 4 runs (98 to 100 atoms): 27 to 34 s each on one H100."]}